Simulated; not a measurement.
{"material": "amorphous Zr₅₀Al₂₈Hf₁₆Nb₆ oxide", "nominal_atomic_percent": {"Al": 9.69, "Hf": 5.54, "Nb": 2.08, "O": 65.4, "Zr": 17.3}, "how_its_cells_were_made": "The learned potential PET-MAD-S 1.6 cooled 6 melts of about 101 atoms (starting temperature 3400 to 3900 K) at 75 to 86 K/ps, with its pressure corrected to DFT's, to 45% of their starting temperature, and then to 300 K in a few ps. VASP, in r²SCAN+rVV10 without spin, then relaxed each glass's atoms and volume at 0 K. Springs kept the hot anions from pairing. So fast a quench leaves more disorder than a real glass has, and the composition may really crystallise or unmix.", "cells": 6, "density": {"method": "The volume that VASP's r²SCAN+rVV10 gave after the learned potential's quench.", "known_error": "It was 4% from the measured density (root mean square) in 45 oxide glasses and dense films.", "g_per_cm3": 5.69}, "thermal_conductivity": {"method": "Calculated by the harmonic theory of Allen and Feldman, in r²SCAN+rVV10 without spin, by our plane-wave PAW DFT code. That relaxed each cell's atoms again at its volume, to 0.003 eV/Å, and found its force constants by perturbation theory, at 500 eV and Γ. They were interpolated to 4×4×4 wavevectors, with the long-ranged forces of the Born charges. A mode's diffusivity sums its couplings to the others by the heat flux, and we gave that sum's delta function a Gaussian's standard deviation of 1.2 meV, which is four spacings of the lower half of the modes. The modes have Bose–Einstein statistics, and the structure is frozen at every temperature. Anharmonicity, the long free paths of sound waves, any electrons' heat and a film's interfaces are left out.", "known_error": "It usually reads low, and it failed its check on films. For about 55 bulk oxide glasses at room temperature, it gave a median 0.8 of the measured value, and 0.65 to 1.1 for eight in ten. About a quarter of those were measured as diffusivities, which we multiplied by our own heat capacities. For 19 oxide and nitride films the median was 0.8 too, but that range was 0.5 to 1.6, and it predicted the changes between one laboratory's films no better than assuming none. In–Zn and In–Ga–Zn oxides read 0.45 to 0.75, and no oxide of Hf or Zr could be checked. Other temperatures are nearly unchecked, and the cold values can be much lower still, as Si₃N₄'s was at 100 K.", "numerical_tests": "In tests on three to fourteen oxide cells each, other k-points, a higher cutoff or HSE06 moved the value at 300 K by under 2%. Twice the atoms moved Al₂O₃'s by 2%, and SiO₂'s by −1 ± 8%. VASP's force constants, with our own sum, agreed within 3% in two cells.", "cautions": ["Some of these results are doubtful; see the notes after them."], "at_300_k_w_per_m_k": 1.03, "its_standard_error_over_the_cells": 0.03, "by_cell_at_300_k_w_per_m_k": {"1": 0.943, "2": 1.13, "3": 1.06, "4": 1.05, "5": 1.03, "6": 0.947}, "thermal_diffusivity_at_300_k_mm2_per_s": 0.404, "by_temperature_w_per_m_k": {"100 K": 0.46, "150 K": 0.671, "200 K": 0.829, "250 K": 0.944, "300 K": 1.03, "400 K": 1.13, "500 K": 1.19, "600 K": 1.23}, "notes_on_the_results": {"cautions": ["In cell 4, some interpolated modes away from Γ are imaginary, and are left out."]}}, "minimum_thermal_conductivity": {"method": "Cahill and Pohl's formula, for comparison, with the speeds of sound from Voigt's averages of VASP's r²SCAN+rVV10 elastic constants. For those a learned potential proposed how the ions follow a strain.", "known_error": "For about 75 oxides and nitrides, the value at 300 K was a median 1.0 times the measured one, and 0.7 to 1.6 for eight in ten. Such cells' Young's moduli average about a fifth under the measured ones, so the speeds are probably a tenth low.", "longitudinal_and_transverse_speeds_km_per_s": [5.89, 3.08], "at_300_k_w_per_m_k": 1.1, "at_high_temperature_w_per_m_k": 1.3}, "thermodynamics": {"method": "Our harmonic sums over the same r²SCAN+rVV10 modes of our DFT code, at constant volume.", "known_error": "They weren't checked against measurements. They leave out anharmonicity, expansion, the glass transition and the configurational entropy.", "heat_capacity_j_per_g_k": {"100 K": 0.162, "150 K": 0.261, "200 K": 0.341, "250 K": 0.402, "300 K": 0.447, "400 K": 0.506, "500 K": 0.54, "600 K": 0.561}, "vibrational_entropy_at_300_k_j_per_k_and_mole_of_atoms": 17.5, "zero_point_energy_mev_per_atom": 74.1}, "vibrations": {"method": "Our sums over the same harmonic r²SCAN+rVV10 modes and Allen–Feldman diffusivities of our DFT code, with the cells pooled. A participation ratio is 1 where all atoms share a mode's energy equally.", "known_error": "They weren't checked against measurements. In four cells of various glasses, VASP's wavenumbers agreed within about 5 cm⁻¹ (root mean square). So small a cell describes the lowest band poorly, and overstates a localised mode's participation ratio.", "columns": ["per cent of the modes", "their mean diffusivity in mm²/s", "per cent of the conductivity at 300 K", "their mean participation ratio at Γ", "per cent of the infrared intensity at Γ, by the Born charges of every cell"], "by_wavenumber_per_cm": {"0 to 50": [1.0, 1.215, 4.1, 0.18, 0.1], "50 to 100": [4.9, 0.636, 10.5, 0.22, 0.9], "100 to 150": [7.5, 0.498, 12.4, 0.28, 1.6], "150 to 200": [8.2, 0.461, 12.1, 0.36, 3.5], "200 to 250": [8.2, 0.433, 11.0, 0.42, 5.7], "250 to 300": [8.1, 0.385, 9.3, 0.44, 9.0], "300 to 350": [7.7, 0.357, 7.7, 0.45, 11.3], "350 to 400": [7.7, 0.348, 7.0, 0.44, 11.7], "400 to 450": [7.4, 0.338, 6.1, 0.41, 9.8], "450 to 500": [7.3, 0.318, 5.2, 0.39, 10.7], "500 to 550": [6.5, 0.305, 4.1, 0.36, 10.0], "550 to 600": [5.7, 0.292, 3.1, 0.34, 8.5], "600 to 650": [4.4, 0.284, 2.1, 0.31, 4.8], "650 to 700": [4.0, 0.3, 1.8, 0.29, 3.7], "700 to 750": [3.9, 0.289, 1.5, 0.27, 2.7], "750 to 800": [3.2, 0.267, 1.0, 0.21, 2.6], "800 to 850": [2.5, 0.208, 0.6, 0.14, 1.9], "850 to 900": [1.4, 0.171, 0.2, 0.08, 1.2], "900 to 950": [0.2, 0.052, 0.0, 0.02, 0.3], "950 to 1000": [0.1, 0.04, 0.0, 0.02, 0.1]}}, "dielectric_response": {"method": "Perturbation theory in r²SCAN+rVV10 by our DFT code, on a shifted 2×2×2 mesh, with the ions' part from the harmonic modes at Γ. One soft mode can dominate that part in a cell, so these are medians over every cell.", "known_error": "These weren't themselves checked against measurements. In 356 oxide cells both constants were a median 2% above those of a method in VASP, whose static constant erred by about 25% against measured oxides. That one was 1.6 to 1.8 times too high for five of nine films with much La or Zr, and only 0.4 to 0.6 of the four highest measured constants, those of Nb₂O₅, SrTa₂O₆, LaLuO₃ and a bismuth borate.", "electronic_dielectric_constant": 4.32, "static_dielectric_constant": 20.0, "mean_born_charges_e": {"Al": 3.07, "Hf": 4.97, "Nb": 5.92, "O": -2.4, "Zr": 5.08}}, "run_times": ["r²SCAN+rVV10 relaxation, perturbation theory with a field and Allen–Feldman sums in our DFT code, 6 runs (101 to 102 atoms): 522 to 643 s each on 16 vCPUs (AMD EPYC)."]}